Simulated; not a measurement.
{"title": "Co-reactant's ligand exchange, on hydroxylated β-Ga₂O₃(010), with 5.8 terminal OH and 5.8 bridging OH per nm²: first SnCl₄ binds at O–H and loses Cl as HCl; and in this step H₂O replaces the grafted group's Cl with OH, releasing HCl", "sort": "co-reactant's ligand exchange", "process": "Steps of this sort occur in a co-reactant's half-cycle of atomic layer deposition. These molecules and this surface are one of many combinations that were calculated for comparison, and need not be a working process.", "equation": "O–SnCl₃* + H₂O → O–SnCl₂(OH)* + HCl", "notation": "A star marks what is bound to the surface. The atoms before a grafted atom count the surface's hydrogens that its ligands have taken, and it may be bonded to more.", "surface": "hydroxylated β-Ga₂O₃(010), with 5.8 terminal OH and 5.8 bridging OH per nm², carrying the product of O–H* + SnCl₄ → O–SnCl₃* + HCl. Its Sn atom is bonded to one O and two OH of the face's own", "molecules": ["SnCl₄, tin tetrachloride", "H₂O, water", "HCl, hydrogen chloride"], "series": [{"series": "on several surfaces: first SnCl₄ binds at X–H and loses Cl as HCl; and in this step H₂O replaces the grafted group's Cl with OH, releasing HCl", "what_changes": "the surface", "here": "hydroxylated β-Ga₂O₃(010), with 5.8 terminal OH and 5.8 bridging OH per nm²"}, {"series": "on hydroxylated β-Ga₂O₃(010), with 5.8 terminal OH and 5.8 bridging OH per nm²: first SnL₄ binds at O–H and loses L as HL; and in this step H₂O replaces the grafted group's L with OH, releasing HL", "what_changes": "the ligand L", "here": "Cl"}], "method": {"slab": "The slab was cut from the bulk crystal, with 6 planes, of which the lowest 2 are held. Water was split on it, at places that were sought with the learned potential PET-MAD and ranked in r²SCAN+rVV10. Its back has the same ending, which is held too. The cell has r²SCAN+rVV10's own lattice constants. For this record DFT relaxed all but the 64 held atoms of the slab's 171 (Ga₄₈SnH₃₁O₈₈Cl₃), in a periodic cell of 11.59 by 12.21 Å at 104° (1.37 nm²) that is 30 Å high.", "dft": "Plane-wave PAW DFT in our DFT code, with a cutoff of 540 eV (around which the plane waves fade out), the Γ point alone, Gaussian smearing of 0.01 eV and a dipole correction. Each gas is one molecule in a box, at the same cutoff. Structures were converged on r²SCAN+rVV10's own forces, to 0.03 eV/Å unless a doubt says otherwise, by our optimiser, in which a learned potential only chooses the next point. Each energy is then a single point with a search for lower electronic states, magnetic ones included. The values in HSE06-D3(BJ), rev-vdW-DF2, RPBE and ωB97M-V are such single points on r²SCAN+rVV10's structures, and not those methods' own minima or saddles. RPBE has no dispersion term, so can put a state that dispersion binds, as it does a large adsorbed molecule, far too high.", "search": "Paths were searched with the potential PET-MAD (PET-MAD-S 1.6, learned from r²SCAN without spin), with D3(BJ) added. From 10 choices of reacting atoms it relaxed 220 poses with the bonds half made, tried to climb from 35 of them to saddles, and drove the bonds from 20 other starts, and found 8 paths, repeats included. The choices were of these sorts: at the grafted Sn, with the molecule's hydrogen going straight to the Cl; at the grafted Sn, with the molecule's proton passed on by an OH bonded to two Ga; at the grafted Sn, with the molecule's proton passed on by an OH bonded to one Ga and one Sn; at the grafted Sn, with the molecule's proton passed on by an OH bonded to one Ga. A second learned potential made 171 further searches for saddles and relaxed 200 poses of the adsorbed gas. 6 of the lowest paths were then tried in DFT. The record gives one that runs downhill from the gas if there is one, and otherwise the lowest, preferring those without side reactions. Each saddle has a negative curvature in DFT, and was followed down on both sides. A lower path, or another reaction altogether, may exist. Any barrier between the gas and the path's start wasn't searched for in DFT. For the adsorbed gas, DFT also began from a like step's form, with this step's elements put in and relaxed on a learned potential.", "zero_point_terms": "They are harmonic, from the vibrations of 12 atoms at and around the reacting bonds, with all the others held. Each is for r²SCAN+rVV10's own states, and needn't suit a method whose value is between others.", "warnings": "The optimiser's points go through the program's interface for dynamics, which can warn of a trajectory's energy whenever the search jumps to an unrelated structure. A real change of electronic state at a given structure shows against its single point, and is then listed as a doubt."}, "known_errors": ["This sort of step missed our check against measurements. Against 4 measured apparent activation energies, of silanes with silica's OH and of water with Al–CH₃, with zero-point terms added, r²SCAN+rVV10 was off by 0.27 eV on average (31% of their mean size), and too low in 2. On the same structures the error was 0.26 eV (30%) in HSE06-D3(BJ), 0.28 eV (33%) in rev-vdW-DF2, 0.48 eV (56%) in RPBE. Of 5 differences over 0.3 eV between those cases, r²SCAN+rVV10 had the right sign in 3, and was off by 0.45 eV (55%) on average. One reference was measured in supercritical CO₂, and one is our slope through two measured rates. No barrier of a metal precursor, or on a nitride, was checked. As a rough test of energies, one molecule's ligand exchanges in r²SCAN+rVV10 released this share of a whole cycle's measured heat, which includes the film's condensation: 72% for Al₂O₃.", "In 97 random steps of this kind, searched with one potential, a second search with twice the tries found a path more than 0.1 eV lower, or one with no barrier, in 16, where barriers averaged 0.9 eV. Three slower ones hadn't ended, and neither search can find a mechanism that wasn't among its routes.", "On our structures, mostly of non-metals, VASP's single points repeated 133 of r²SCAN+rVV10's barriers to 0.008 eV on average (1% of their mean size), and 159 reaction energies to 0.012 eV (1%). A finer k-mesh moved such values by under 0.01 eV on average (under 1%), and by 0.17 eV at most.", "Energies are electronic ones, extrapolated to no smearing, with no zero-point, thermal or entropy terms and no spin–orbit coupling. They hold for this slab and coverage, and the slab's size wasn't varied for this case."], "doubts": ["Some of these results are doubtful; see the notes after them."], "reacting_bonds": {"site_and_mechanism": "at the grafted Sn, with the molecule's hydrogen going straight to the Cl", "bonds_to_form": ["H173–Cl171", "Sn168–O172"], "bonds_to_break": ["O172–H173"], "bonds_free_to_break_or_stay": ["Sn168–Cl171"]}, "outcome": "One saddle was found on the path. After that the atoms had to be dragged into the product's bonding, and fell out of it when they were let go, so the path's end is no minimum. The path's end lies 0.25 eV above the saddle, so the whole step needs more than its barrier. The path's largest rise is from the adsorbed complex to the products apart.", "values": [{"quantity": "barrier, for a part of the step", "definition": "The energy of the saddle less that of the adsorbed complex. The path itself starts 0.99 eV above the latter, and no barrier between those two was calculated.", "eV": {"r²SCAN+rVV10": 1.26, "HSE06-D3(BJ)": 1.2, "rev-vdW-DF2": 1.1, "RPBE": 0.77, "ωB97M-V": 1.3}, "agreement": "The slab's 4 methods with dispersion span 0.20 eV, or 16% of r²SCAN+rVV10's value.", "zero_point_term_to_add_eV": {"r²SCAN+rVV10": -0.04}}, {"quantity": "saddle's energy from the gas, for a part of the step", "definition": "The energy of the saddle less that of the reactants apart. It's negative where the saddle lies below the gas's level.", "eV": {"r²SCAN+rVV10": 0.22, "HSE06-D3(BJ)": 0.34, "rev-vdW-DF2": 0.28, "RPBE": 0.61, "ωB97M-V": 0.35}, "agreement": "The slab's 4 methods with dispersion agree on the sign, and span 0.13 eV, or 59% of r²SCAN+rVV10's value. RPBE, without dispersion, has the same sign as r²SCAN+rVV10.", "zero_point_term_to_add_eV": {"r²SCAN+rVV10": 0.1}}, {"quantity": "largest rise", "definition": "Each method's own largest rise from one state to a later one, between the reactants and the products, among the states that it calculated. In r²SCAN+rVV10 it's from the adsorbed complex to the products apart.", "eV": {"r²SCAN+rVV10": 1.59, "HSE06-D3(BJ)": 1.5, "rev-vdW-DF2": 1.35, "RPBE": 0.77, "ωB97M-V": 1.58}, "agreement": "The slab's 4 methods with dispersion span 0.24 eV, or 15% of r²SCAN+rVV10's value.", "zero_point_term_to_add_eV": {"r²SCAN+rVV10": -0.2}}, {"quantity": "adsorption energy", "definition": "The energy of the adsorbed complex less that of the reactants apart. It's negative where the gas binds, before it reacts. Only places near the reacting sites were searched.", "eV": {"r²SCAN+rVV10": -1.03, "HSE06-D3(BJ)": -0.86, "rev-vdW-DF2": -0.82, "RPBE": -0.17, "ωB97M-V": -0.94}, "agreement": "The slab's 4 methods with dispersion agree on the sign, and span 0.21 eV, or 20% of r²SCAN+rVV10's value. RPBE, without dispersion, has the same sign as r²SCAN+rVV10.", "zero_point_term_to_add_eV": {"r²SCAN+rVV10": 0.14}}, {"quantity": "reaction energy", "definition": "The energy of the products apart less that of the reactants apart. It's negative where the step releases energy. The surface after was relaxed from this path's end, and may not be in its lowest form.", "eV": {"r²SCAN+rVV10": 0.56, "HSE06-D3(BJ)": 0.64, "rev-vdW-DF2": 0.54, "RPBE": 0.47, "ωB97M-V": 0.63}, "agreement": "The slab's 4 methods with dispersion agree on the sign, and span 0.10 eV, or 18% of r²SCAN+rVV10's value. RPBE, without dispersion, has the same sign as r²SCAN+rVV10.", "zero_point_term_to_add_eV": {"r²SCAN+rVV10": -0.06}}, {"quantity": "reaction energy to the lowest product found", "definition": "The same equation's energy, to the lowest product of a separate search over sites and conformers, which a learned potential proposed and DFT relaxed. No path to that product was calculated. This case's series take this value. Its route or site, before it relaxed: with the Sn set on two O of the face's, in a search over the places beside its anchor. In it O153 is bonded to H166, Ga125 and Sn168; O155 is bonded to H149, Ga127 and Sn168; Sn168 is bonded to O135, O172, O153, O155, Cl171 and Cl170; O172 is bonded to H174, Sn168 and Ga126.", "eV": {"r²SCAN+rVV10": 0.3, "HSE06-D3(BJ)": 0.42, "rev-vdW-DF2": 0.3, "RPBE": 0.2, "ωB97M-V": 0.36}, "agreement": "The slab's 4 methods with dispersion agree on the sign, and span 0.12 eV, or 40% of r²SCAN+rVV10's value. RPBE, without dispersion, has the same sign as r²SCAN+rVV10."}], "notes": ["Where two minima follow each other on the path, the saddle between them wasn't located. They can differ in conformation or in bonding.", "No rate is given, since the barrier or the vibrations that were calculated don't support one."], "states": {"about": "All of these are r²SCAN+rVV10's, unless a key names another method. An atom's number is its place in the cell, and a bonded neighbour is any atom within about 1.3 times the sum of the covalent radii, which at a saddle can be a mere contact. Energies count from the surface before the step, with any arriving gas far away. An imaginary wavenumber is from DFT's curvature along a direction that the optimiser's model gave, so its size is a lower limit. Stiff vibrations are the harmonic ones above 1300 cm⁻¹, of the atoms around the reacting bonds alone. A slab's gap and edges are those of the whole thin slab at its k-points, surface states and underside included, so they aren't the material's own. Where a molecule has no bound empty level, its LUMO is a state of its box. The dipole is the whole cell's, and is positive where its positive end is on top.", "in_order": [{"state": "the surface before the step", "is": "a minimum", "lengths_Å": {"Sn168–Cl171": 2.35}, "stiff_vibrations_per_cm": [3773, 3778], "bonded_neighbours_Å": {"Sn168": "O135 2.04, O153 2.14, O155 2.18, Cl171 2.35, Cl170 2.41, Cl169 2.43", "Cl171": "Sn168 2.35"}, "bader_charges_e": {"Sn168": 2.36, "Cl171": -0.58}, "gap_eV": {"r²SCAN+rVV10": 3.44, "HSE06-D3(BJ)": 4.65}, "band_edges_from_the_vacuum_eV": {"r²SCAN+rVV10": {"highest_filled": -7.47, "lowest_empty": -4.03}, "HSE06-D3(BJ)": {"highest_filled": -8.34, "lowest_empty": -3.69}}, "dipole_e_Å": -0.46}, {"state": "the arriving gas", "is": "a molecule of H₂O", "lengths_Å": {"O172–H173": 0.96}, "stiff_vibrations_per_cm": [1642, 3811, 3913], "bonded_neighbours_Å": {"O172": "H173 0.96, H174 0.96", "H173": "O172 0.96"}, "bader_charges_e": {"O172": -1.13, "H173": 0.57}, "homo_lumo_gap_eV": {"r²SCAN+rVV10": 7.22, "HSE06-D3(BJ)": 7.97}}, {"state": "the adsorbed complex", "is": "a minimum off the path, the lowest that was found with the gas whole, which may lie at another site", "energy_eV": -1.03, "lengths_Å": {"O172–H173": 0.97, "O172–Ga125": 2.08, "H173–Ga125": 2.49}, "stiff_vibrations_per_cm": [1640, 3515, 3674, 3743, 3775], "bonded_neighbours_Å": {"Ga125": "O132 1.90, O105 1.92, O153 1.96, O137 1.97, O113 2.04, O172 2.08", "O172": "H173 0.97, H174 0.98, Ga125 2.08", "H173": "O172 0.97"}, "bader_charges_e": {"Ga125": 2.06, "O172": -1.22, "H173": 0.62, "sum over the atoms from the gas": 0.04}, "gap_eV": {"r²SCAN+rVV10": 3.48, "HSE06-D3(BJ)": 4.7}, "dipole_e_Å": -0.44, "other_bonds_since_the_reactants": "Ga125–O172 formed"}, {"state": "the path's start", "is": "a minimum", "energy_eV": -0.05, "lengths_Å": {"H173–Cl171": 2.48, "Sn168–O172": 2.51, "O172–H173": 0.97, "Sn168–Cl171": 2.43}, "stiff_vibrations_per_cm": [1574, 3712, 3768, 3783, 3823], "bonded_neighbours_Å": {"Sn168": "O135 2.08, O153 2.09, O155 2.15, O172 2.51, Cl170 2.38, Cl171 2.43, Cl169 2.74", "Cl171": "Sn168 2.43", "O172": "H174 0.96, H173 0.97, Sn168 2.51", "H173": "O172 0.97"}, "bader_charges_e": {"Sn168": 2.41, "Cl171": -0.62, "O172": -1.19, "H173": 0.61, "sum over the atoms from the gas": 0.03}, "gap_eV": {"r²SCAN+rVV10": 3.37, "HSE06-D3(BJ)": 4.54}, "dipole_e_Å": -0.14}, {"state": "the saddle", "is": "a saddle", "energy_eV": 0.22, "lengths_Å": {"H173–Cl171": 2.07, "Sn168–O172": 2.26, "O172–H173": 0.99, "Sn168–Cl171": 2.95}, "angles_deg": {"O172–H173–Cl171": 134, "Sn168–Cl171–H173": 59, "H173–O172–Sn168": 99, "Cl171–Sn168–O172": 65}, "imaginary_wavenumber_per_cm": 87, "stiff_vibrations_per_cm": [1567, 3281, 3548, 3734, 3775], "bonded_neighbours_Å": {"Sn168": "O135 2.04, O153 2.09, O155 2.14, O172 2.26, Cl170 2.41, Cl169 2.51, Cl171 2.95", "Cl171": "Sn168 2.95", "O172": "H174 0.97, H173 0.99, Sn168 2.26", "H173": "O172 0.99"}, "bader_charges_e": {"Sn168": 2.43, "Cl171": -0.73, "O172": -1.2, "H173": 0.63}, "gap_eV": {"r²SCAN+rVV10": 3.31, "HSE06-D3(BJ)": 4.48}, "dipole_e_Å": -0.13}, {"state": "intermediate 1", "is": "a minimum", "energy_eV": -0.15, "lengths_Å": {"H173–Cl171": 1.86, "Sn168–O172": 2.15, "O172–H173": 1.04, "Sn168–Cl171": 3.89}}, {"state": "the path's end", "is": "no minimum, but the point to which the atoms were dragged", "energy_eV": 0.48, "lengths_Å": {"H173–Cl171": 1.28, "Sn168–O172": 1.97, "O172–H173": 2.77, "Sn168–Cl171": 5.35}}, {"state": "the surface after the step", "is": "a minimum", "lengths_Å": {"Sn168–O172": 1.96}, "stiff_vibrations_per_cm": [3771, 3780, 3817], "bonded_neighbours_Å": {"Sn168": "O172 1.96, O135 2.04, O153 2.14, O155 2.15, Cl170 2.42, Cl169 2.49", "O172": "H174 0.96, Sn168 1.96"}, "bader_charges_e": {"Sn168": 2.46, "O172": -1.19}, "gap_eV": {"r²SCAN+rVV10": 3.46, "HSE06-D3(BJ)": 4.69}, "band_edges_from_the_vacuum_eV": {"r²SCAN+rVV10": {"highest_filled": -7.3, "lowest_empty": -3.83}, "HSE06-D3(BJ)": {"highest_filled": -8.17, "lowest_empty": -3.48}}, "dipole_e_Å": -0.33}, {"state": "the leaving gas", "is": "a molecule of HCl", "lengths_Å": {"H173–Cl171": 1.28}, "stiff_vibrations_per_cm": [2973], "bonded_neighbours_Å": {"Cl171": "H173 1.28", "H173": "Cl171 1.28"}, "bader_charges_e": {"Cl171": -0.29, "H173": 0.29}, "homo_lumo_gap_eV": {"r²SCAN+rVV10": 7.77, "HSE06-D3(BJ)": 8.29}}]}, "structures": {"about": "Positions in Å of the reacting groups and the atoms that hold them, with the vacuum along +z. The slab is periodic in its plane, so two bonded atoms may be printed a cell apart. The minima and saddles are r²SCAN+rVV10's.", "the path's start": "O135 5.73 5.97 15.74; O153 4.17 4.07 17.07; O155 4.70 7.73 17.13; Sn168 5.24 5.74 17.75; Cl169 7.26 3.90 17.55; Cl170 6.92 6.84 19.01; Cl171 3.33 6.14 19.21; O172 5.29 4.07 19.62; H173 4.88 4.57 20.34; H174 6.20 3.87 19.87", "the saddle": "O135 5.84 5.96 15.67; O153 4.15 4.07 17.14; O155 4.63 7.57 17.09; Sn168 5.42 5.66 17.64; Cl169 7.21 3.90 17.67; Cl170 7.01 7.07 18.79; Cl171 2.73 6.03 18.82; O172 5.15 4.83 19.73; H173 4.27 5.22 19.95; H174 5.83 5.26 20.28", "the surface after the step": "O135 5.82 5.97 15.66; O153 4.18 4.21 17.10; O155 4.61 7.55 17.15; Sn168 5.60 5.71 17.67; Cl169 7.26 3.86 17.72; Cl170 7.33 7.24 18.40; O172 4.75 5.41 19.41; H174 5.29 5.77 20.12"}, "notes_on_the_results": {"doubts": ["The path's start lies 0.99 eV above the adsorbed complex. No path up to it was converged, so a higher saddle may lie there. Or a much easier way may start from that complex.", "In the adsorbed complex, from which the barrier counts, the gas is bonded to Ga125 and not to the reacting site. It binds there by 1.03 eV in r²SCAN+rVV10, so much of that value may be its release, and not the reaction's own barrier."]}, "run_times": ["search for the lowest product with the learned potential PET-MAD and D3(BJ), 2 runs (173 to 174 atoms): 558 to 951 s each on 16 vCPUs (AMD EPYC).", "first guesses at the step's saddles with the learned potential PET-MAD and D3(BJ), 2 runs (173 to 174 atoms): 483 to 622 s each on 16 vCPUs (AMD EPYC).", "relaxations with a learned potential, and not DFT, 3 runs (171 to 174 atoms): 45 to 74 s each on one shared H100.", "checks of the proposed structures with the learned potential PET-MAD and D3(BJ), 3 runs (173 to 174 atoms): 41 to 1,630 s each on 8 vCPUs (AMD EPYC, Intel Xeon).", "r²SCAN+rVV10 relaxation in our DFT code, with the learned potential PET-MAD choosing the steps, 17 runs (168 to 174 atoms): 39 to 124 s each on 16 vCPUs (AMD EPYC, AMD EPYC 9755, Intel Xeon).", "r²SCAN+rVV10 single point in our DFT code, with a search for lower electronic states, 21 runs (168 to 174 atoms): 55 to 294 s each on 16 vCPUs (AMD EPYC, AMD EPYC 9755, Intel Xeon).", "r²SCAN+rVV10 relaxation of a molecule in our DFT code, with the learned potential PET-MAD choosing the steps, 3 runs (2 to 5 atoms): 12 to 23 s each on 8 vCPUs (AMD EPYC).", "r²SCAN+rVV10 single point of a molecule in our DFT code, with a search for lower electronic states, 3 runs (2 to 5 atoms): 15 to 29 s each on 8 vCPUs (AMD EPYC, AMD EPYC 9755).", "relaxations with the learned potential PET-MAD and D3(BJ), 2 runs (171 to 172 atoms): 104 to 184 s each on 16 vCPUs (Intel Xeon).", "search for the step's paths with the learned potential PET-MAD and D3(BJ) (174 atoms): 13,063 s on 16 vCPUs (AMD EPYC).", "searches for saddles and their ends with a learned potential, and not DFT, 3 runs (174 atoms): 56 to 798 s each on one shared H100.", "turning groups about their bonds, with no energies: 5 s on 4 vCPUs (AMD EPYC).", "r²SCAN+rVV10 search for saddles and their ends in our DFT code, with the learned potential PET-MAD choosing the steps (174 atoms): 3,080 s on 16 vCPUs (Intel Xeon).", "rev-vdW-DF2 single point in our DFT code, with a search for lower electronic states, 2 runs (171 to 172 atoms): 95 to 189 s each on 16 vCPUs (Intel Xeon).", "RPBE single point in our DFT code, with a search for lower electronic states, 2 runs (171 to 172 atoms): 84 to 90 s each on 16 vCPUs (Intel Xeon).", "HSE06-D3(BJ) single point in our DFT code, with a search for lower electronic states, 2 runs (171 to 172 atoms): 18 to 27 s each on one H100.", "ωB97M-V single point in our DFT code, with a search for lower electronic states, 2 runs (171 to 172 atoms): 38 to 49 s each on one H100.", "rev-vdW-DF2 single point of a molecule in our DFT code, with a search for lower electronic states, 2 runs (2 to 3 atoms): 11 to 17 s each on 8 vCPUs (AMD EPYC, Intel Xeon).", "RPBE single point of a molecule in our DFT code, with a search for lower electronic states, 2 runs (2 to 3 atoms): 6 to 8 s each on 8 vCPUs (AMD EPYC, Intel Xeon).", "HSE06-D3(BJ) single point of a molecule in our DFT code, with a search for lower electronic states, 2 runs (2 to 3 atoms): 12 to 16 s each on 8 vCPUs (AMD EPYC, AMD EPYC 9755).", "ωB97M-V single point of a molecule in our DFT code, with a search for lower electronic states, 2 runs (2 to 3 atoms): 34 to 43 s each on 8 vCPUs (AMD EPYC, AMD EPYC 9755).", "rev-vdW-DF2 single points on 4 structures in our DFT code, with a search for lower electronic states (174 atoms): 512 s on 16 vCPUs (AMD EPYC 9755).", "RPBE single points on 4 structures in our DFT code, with a search for lower electronic states (174 atoms): 314 s on 16 vCPUs (AMD EPYC 9755).", "HSE06-D3(BJ) single points on 4 structures in our DFT code, with a search for lower electronic states (174 atoms): 67 s on one H100.", "ωB97M-V single points on 4 structures in our DFT code, with a search for lower electronic states (174 atoms): 146 s on one H100.", "r²SCAN+rVV10 force constants by finite differences in our DFT code, 5 runs (171 to 174 atoms): 920 to 2,156 s each on 16 vCPUs (AMD EPYC 9755, Intel Xeon).", "r²SCAN+rVV10 force constants by finite differences in our DFT code, 2 runs (2 to 3 atoms): 35 to 55 s each on 8 vCPUs (AMD EPYC, AMD EPYC 9755).", "search for paths from the adsorbed complex with the learned potential PET-MAD and D3(BJ) (174 atoms): 7,789 s on 8 vCPUs (AMD EPYC 9755)."]}